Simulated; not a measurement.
{"formula": "AgScSbS4", "space_group": "Imma", "property": "Bader charges", "method": {"name": "r²SCAN, with Bader's analysis of the density", "program": "our DFT code", "known_error": "In our tests on over 100 crystals, our DFT code's and VASP's mean charges of an element differed by 0.01 e in the median, and by about 0.3 e at most, in perchlorates, where our DFT code's match a calculation with all the electrons."}, "notes": ["Sites are numbered by element in the order of the structure's list, and are given only where an element's atoms differ by 0.05 e or more.", "A Bader charge is not an oxidation state: in a salt it's usually smaller, and in an alloy it also counts how the atoms share the space.", "Our own script averages the atoms' charges, and gives any maximum of the density on a bond between two like atoms of a non-metal or metalloid to those atoms.", "Electrons between the atoms, as in an electride, count as an atom's unless the density has a maximum there.", "The values leave out spin–orbit coupling."], "structure": {"cell": {"a": 7.579, "b": 7.683, "c": 10.898}, "sites": [["Ag", "4e", 0, 0.25, 0.6376], ["Sc", "4c", 0.25, 0.25, 0.25], ["Sb", "4a", 0, 0, 0], ["S", "8h", 0, 0.0217, 0.2385], ["S", "8i", 0.2423, 0.25, 0.0114]], "relaxed_in": "r²SCAN", "starting_structure": "a calculated one from the Alexandria database"}, "values": {"mean_charges_e": {"Ag": 0.49, "Sc": 1.87, "Sb": 1.48, "S": -0.96}, "charges_of_unlike_sites_e": {"S1": -1.03, "S2": -0.9}, "mean_basin_volumes_Å3": {"Ag": 22.3, "Sc": 10.2, "Sb": 17.7, "S": 27.1}}, "ground_state": {"method": "r²SCAN", "program": "our DFT code", "energy_above_hull_meV_per_atom": 23, "magnetic_order": "none"}, "run_times": {"this_property": ["Our DFT code, r²SCAN single point with Bader charges (14 atoms, 300 k-points): 12 s on 16 vCPUs (AMD EPYC)."]}}